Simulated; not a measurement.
{"formula": "Sr2LaMn2O7", "space_group": "I4mm", "property": "band gap", "method": {"name": "HSE06, without phonons or spin–orbit coupling", "program": "dft", "known_error": "In our tests HSE06 and r²SCAN disagreed on which magnets are half-metals, as on Co₂MnSi and Co₂FeSi, and we have no test of one spin's gap against measurement."}, "notes": ["HSE06 exaggerates a metal's splitting of the spins, and can make a half-metal of one that really has no such gap, or no moments.", "The calculation keeps the crystal's symmetry, so it could miss a gap that needs orbitals or charges to order, or atoms to pair.", "The remaining notes are on the crystal's structure and ground state.", "r²SCAN+U can choose the wrong magnetic order, or give one to a crystal that really has none."], "caution": "The crystal's structure or ground state is in some doubt; see the notes after the results.", "structure": {"cell": {"a": 3.877, "c": 20.011}, "sites": [["Sr", "2a", 0, 0, 0], ["Sr", "2a", 0, 0, 0.1762], ["La", "2a", 0, 0, 0.3636], ["Mn", "2a", 0, 0, 0.5828], ["Mn", "2a", 0, 0, 0.7755], ["O", "2a", 0, 0, 0.4811], ["O", "2a", 0, 0, 0.6811], ["O", "2a", 0, 0, 0.8759], ["O", "4b", 0, 0.5, 0.0835], ["O", "4b", 0, 0.5, 0.2813]], "relaxed_in": "r²SCAN+U (U = 1.7 eV on Mn)", "starting_structure": "a calculated one from the Materials Project"}, "values": {"band_gap_eV": 0.0, "gap_of_one_spin_eV": 3.85, "sizes_of_the_largest_moments_within_atomic_spheres_μB": {"Mn": 3.11}}, "measured": ["Measured on LaSr2Mn2O7 (bilayer Ruddlesden-Popper, tetragonal, type-A AFM, I4/mmm): ordered moment 2.63 μB (for Mn, 20 K, single crystal neutron diffraction)."], "ground_state": {"method": "r²SCAN+U", "program": "dft", "energy_above_hull_meV_per_atom": 21, "band_gap_eV": 0.0, "magnetic_order": "ferromagnetic", "kind_of_order_is_decided_in_this_method": false}, "notes_on_the_results": {"notes": ["It is a half-metal in HSE06: the minority spin has a gap of 3.85 eV, with the Fermi level about 1.9 eV above the gap's lower edge.", "In r²SCAN+U it is a half-metal too.", "The remaining notes are on the crystal's structure and ground state.", "The crystal's relaxation began in space group Cm with 24 atoms in the primitive cell, and ended within 0.03 Å of the higher symmetry of space group I4mm.", "The crystal lies 21 meV per atom above another structure of this formula, one from the Materials Project in space group I4/mmm.", "The magnetic order is undecided, since the lowest states are too close to rank with confidence.", "The crystal comes out as a metal with its U, which suits insulators: a U favours moments, and an order of charges or orbitals that would open a gap can be missed."]}, "run_times": {"this_property": ["HSE06 single point with band energies, 2 runs (12 atoms, 135 k-points, bands at 5 k-points, spin-polarised): 47 s to 1.8 min each on 16 vCPUs.", "PBEsol+U single point, 6 runs (12 atoms, 20 k-points, spin-polarised): 9 to 14 s each on 4 vCPUs (Intel Xeon), summing to 77 s.", "PBEsol+U search for the lowest filling of the orbitals (12 atoms, 20 k-points, spin-polarised, light settings): 1.8 min on 4 vCPUs (Intel Xeon).", "Together these used 54 vCPU-minutes."]}}